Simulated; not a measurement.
{"formula": "WP2", "space_group": "C2/m", "property": "Seebeck coefficient against doping and temperature", "of": {"carriers": "holes"}, "method": {"name": "Boltzmann equation at a constant relaxation time, on r²SCAN's bands with spin–orbit coupling", "program": "The DFT code and BoltzTraP2 26.3.1", "known_error": "In our tests on six undoped semimetals at 300 K, it had the wrong sign in four, and missed the measured coefficients by 9 to 177 μV/K. In later tests with the DFT code on ScAs and WSi₂, whose bands overlap by over 1 eV, it had the right signs, and missed their small coefficients by up to 7 μV/K. Our only test on a doped crystal whose bands overlap by over 0.1 eV in r²SCAN was Cu₃SbSe₄, which is really a semiconductor, and there it missed measured coefficients by up to 340 μV/K."}, "notes": ["Each mass is that of one parabolic band with as many holes and the same conductivity or Seebeck coefficient. Those are of the holes alone, and count the undoped crystal's own among them.", "The values without an axis are for grains of all orientations side by side. In so low a symmetry the axes are the conductivity's principal ones, which are found anew at each doping and temperature.", "While one sign of carrier conducts, the coefficient depends on how the relaxation time changes with energy, and not on its length. The second set of values has scattering in proportion to the density of states, which in doped crystals missed measurements by more, nearly always falling short, and sometimes had the wrong sign. Among undoped semimetals it had the measured sign in CoSi, NbP, NbAs, TaAs and ScAs, but on r²SCAN's bands not in Fe₂VAl.", "Doping only moves the Fermi level in the static crystal's bands, which is crude at 10²¹ per cm³. Phonon drag and polarons are left out, and whether the crystal can be so doped or so heated isn't calculated.", "The remaining notes are on the crystal's structure and ground state.", "A real form can lie above another if it is made at high pressure or temperature. DFT can also misrank two forms, as r²SCAN puts rutile above anatase, and hcp Co above bcc."], "caution": "Some of these results are doubtful; see the notes after them.", "values": {"seebeck_coefficient_microvolt_per_K": null}, "structure": {"cell": {"a": 8.483, "b": 3.19, "c": 7.476, "beta": 119.28}, "sites": [["W", "4i", 0.158, 0, 0.2067], ["P", "4i", 0.1385, 0, 0.5252], ["P", "4i", 0.4, 0, 0.0991]], "relaxed_in": "r²SCAN", "starting_structure": "a measured one from the Crystallography Open Database"}, "ground_state": {"method": "r²SCAN", "program": "dft", "energy_above_hull_meV_per_atom": 36, "magnetic_order": "none"}, "notes_on_the_results": {"notes": ["The interpolation misses further points by about 14 meV, which is more than our check allows. So the figures are only a guide, and aren't counted as this crystal's values.", "The undoped crystal's own electrons and holes change the coefficient by 10 μV/K or more up to 10²¹ per cm³ at 300 K, up to 10²¹ at 600 K and up to 10²¹ at 900 K, and the second set's often at heavier doping and lower temperature too. Those values, of which some even have their sign reversed, hang on the overlap, and on giving electrons and holes the same relaxation time. r²SCAN can close a real gap.", "The bands have an overlap of 0.73 eV, against an overlap of 0.78 eV without spin–orbit coupling. A narrow gap or an overlap can change much with the method, and these results with it.", "Within 0.3 eV of their top, the valence bands have maxima at the zone-boundary point k = (0.5, 0.5, 0) (2 valleys). Here k is in the reciprocal axes of the conventional cell. Valleys with a barrier of under 15 meV between them count as one.", "BoltzTraP2 interpolated the bands from 671 k-points that symmetry leaves distinct, and misses further points in and around the overlap by about 14 meV.", "If the real crystal has a gap, even HSE06 may leave it too narrow or closed, since the structure was relaxed without one, which can move the bonds that set it.", "The undoped values hang on the overlap, and the coefficient above all on the assumption that electrons and holes have the same relaxation time.", "The highest power factor is sought among the dopings of 10¹⁷ to 10²¹ per cm³ that give the coefficient the carriers' own sign, and leave the Fermi level within 0.5 eV of the overlap. At 300, 600 and 900 K it is still rising at one of those limits. At 300, 600 and 900 K its coefficient is under 100 μV/K in size, so the carriers' own conduction of heat would leave a poor thermoelectric.", "The remaining notes are on the crystal's structure and ground state.", "The crystal lies 36 meV per atom above another structure of this formula, one from our own calculations in space group P-6m2."]}, "run_times": {"this_property": ["r²SCAN+SOC single point with band energies, 3 runs (6 atoms, 675 k-points): from 16 s (bands at 305 k-points) to 18 s (bands at 272 k-points) on 16 vCPUs (AMD EPYC), summing to 51 s.", "BoltzTraP2, band interpolation and Boltzmann transport (6 atoms, 6 bands, 671 irreducible k-points): 11 s on 4 vCPUs (AMD EPYC).", "BoltzTraP2, band interpolation and search for valleys (6 atoms, 6 bands, 671 irreducible k-points): 7 s on 4 vCPUs (AMD EPYC).", "Together these used 15 vCPU-minutes."]}}